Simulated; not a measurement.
{"formula": "SrVO3", "space_group": "I4/mcm", "property": "refractive index and optical absorption", "method": {"name": "r²SCAN+U by independent particles, moved to HSE06's gap, without excitons, local fields, phonons or spin–orbit coupling", "program": "dft"}, "notes": ["HSE06 can hold up moments and open a false gap in a compound that is really a metal, as many with one d electron or a mixed valence are.", "The remaining notes are on the crystal's structure and ground state.", "r²SCAN+U can choose the wrong magnetic order, or give one to a crystal that really has none.", "A U can give moments to a compound with one d electron that really has none, as it does the metal SrVO₃, and VO₂, whose ions really pair.", "With a U, an order of the d orbitals can distort a crystal far more than it really does."], "caution": "Some of these results are doubtful; see the notes after them.", "values": {"refractive_index_at_589_nm": null, "onset_of_direct_absorption_at_1_per_μm_eV": null}, "structure": {"cell": {"a": 5.403, "c": 7.871}, "sites": [["Sr", "4a", 0, 0, 0.25], ["V", "4d", 0, 0.5, 0], ["O", "4b", 0, 0.5, 0.25], ["O", "8h", 0.2416, 0.7416, 0]], "relaxed_in": "r²SCAN+U (U = 1 eV on V)", "starting_structure": "a calculated one from the Open Quantum Materials Database"}, "ground_state": {"method": "r²SCAN+U", "program": "dft", "energy_above_hull_meV_per_atom": 0, "magnetic_order": "antiferromagnetic"}, "notes_on_the_results": {"notes": ["The unshifted direct gap is under 0.15 eV. The dipoles grow as one over that gap, and a shift doesn't shrink them, so the absorption near the edge can be far too high. So none of the figures in these notes is given as a value.", "Optical spectrum by independent particles, in the DFT code with r²SCAN+U, without excitons, local fields, phonons or spin–orbit coupling. Every transition is moved up by 1.34 eV, which makes the least direct gap 1.47 eV, as in HSE06. That is also its band gap.", "The transition across r²SCAN+U's least direct gap is forbidden or nearly so: its Kane energy 2|p|²/m is under 0.01 eV. The first one at that point whose mean Kane energy is 1 eV or more lies 1.87 eV higher.", "Averaged over polarisations, absorption reaches 1 per μm (10⁴ cm⁻¹) at 2.66 eV, which is 1.19 eV above the band gap of 1.47 eV, and 10 per μm at 2.69 eV. At 589 nm (2.10 eV) it is 0.07 per μm. Direct absorption that is under 1 per μm, but can still matter in a thick piece, begins at the least direct gap of 1.47 eV.", "The polarisations' onsets lie close together: their spread, from where one reaches 1 per μm to where all do, is 0.07 eV.", "Up to 8 eV, the mean ε₂, smoothed by 0.1 eV, has peaks of 9.9 at 2.8 eV, 5.3 at 3.6 eV, 6.9 at 4.9 eV and 6.4 at 5.8 eV.", "With the ions held, the mean permittivity is 6.14 in the static limit, for a long-wave index of 2.48 and a birefringence of 0.172. At 589 nm the mean refractive index is 2.79 (2.90 across c and 2.55 along c), with a birefringence of 0.348. That photon's energy lies above the direct gap, so the index there is the real part of a complex one, and can change fast with the wavelength. The mean index rises by 0.6202 from 656 to 486 nm, for an Abbe number of 2.9, which doesn't count, since the crystal absorbs at or near those wavelengths.", "Sunlight (AM1.5G) offers 30.0 mA/cm² above the band gap of 1.47 eV, of which a film 500 nm thick on a mirror, with no reflection at its front, absorbs 6.5. With only the radiative loss of a perfect absorber with that gap, the film's efficiency would be 6.8%.", "The shift exceeds the gap that it corrects, so the strength of the absorption near the edge is uncertain. In a magnet one shift for all transitions is crude, and those within an ion's own shell, which colour many such crystals, are missing.", "The remaining notes are on the crystal's structure and ground state.", "The crystal's relaxation began in space group R-3c with 10 atoms in the primitive cell, and didn't keep that symmetry, though it ended within 0.03 Å of some that it had lacked."], "on_the_method": {"known_error": "Our tests don't cover a spectrum that fails its checks."}}, "run_times": {"this_property": ["HSE06 single point with band energies (20 atoms, 32 k-points, bands at 3 k-points, spin-polarised): 50 s on 16 vCPUs (AMD EPYC).", "r²SCAN+U single point with independent-particle optics, 2 runs (20 atoms, 405 k-points, spin-polarised): 93 s (1 k-point for the optics, 63 empty bands) and 65 min (94 empty bands, k·p interpolation between the k-points) on 16 vCPUs (AMD EPYC).", "Together these used 18 vCPU-hours."]}}